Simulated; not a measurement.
{"material": "amorphous TeO₂", "defect": "interstitial Cl", "method": "These results are calculated by density functional theory, in the hybrid HSE06 unless a key names another functional. The film is modelled by 6 periodic cells, with no surface, which were chosen from 8 for a low energy and a wide gap. First the learned potential PET-MAD-S 1.6 quenched them from the melt at about 50 K/ps, with springs to keep hot anions from pairing. r²SCAN then aged each by keeping whichever of over 100 local disturbances lowered it, and r²SCAN+rVV10 relaxed it to zero stress. Plain r²SCAN then relaxed its atoms once more. Each site is a random hollow of a cell. The film only relaxes about the defect, and isn't melted or annealed with it, so an impurity that was there during growth may be bonded otherwise. The search can move the defect by a bond or more, and to another place at each charge. Our plane-wave PAW DFT code relaxed each charge at fixed volume and spin, first in r²SCAN (500 eV) from distorted starts and from the neighbouring charges' structures, and then in HSE06 (450 eV) from the best of those, at Γ. Spin–orbit coupling and zero-point motion are left out. Charged cells have Kumagai and Oba's correction, and vertical levels that of Gake et al., both in our own code, with the film's dielectric constants from perturbation theory in r²SCAN, at Γ in one to three of its cells.", "known_error": "In our tests, mostly on vacancies, H and main-group guests in oxides and nitrides, a site's thermodynamic level in HSE06 moved by 0.05 eV in VASP at the same structures (root mean square), by 0.2 in a cell four times as large, and by 0.2 with 60% more starts, which moved a mean of six sites by 0.1. Most hardly moved, and a few by 1 eV or more. Those starts moved HSE06's vertical levels by 0.4 eV, and formation energies in both HSE06 and r²SCAN by 0.2, apart from two sites in Si₃N₄. Where we compared them, HSE06's gaps of such cells lay from about 1.5 eV under measured ones (SiO₂ and AlN) to about 1 over (Nb₂O₅), so whether a level near an edge is in a real film's gap isn't settled.", "check_against_measurements": "In HSE06, eleven vertical levels in amorphous oxides were 0.9 eV from measured absorption, photoemission and detrapping energies (root mean square), which misses our bar of 0.6, though an absorption also has the attraction that these leave out. The error in a change was 1.2 eV, against 2.1 for predicting none. HSE06's thermodynamic levels in two silicate glasses failed against redox potentials in melts: under 80% of pairs were in order, and changes were worse than predicting none. A melt compensates each charge and these cells don't, and the errors follow the defect's charge, by about 1 eV for each unit.", "definitions": "A level is the Fermi level at which two relaxed charges are equal in energy, whatever barrier lies between them. A vertical level keeps the atoms of its first charge, and has no attraction between electron and hole. Each method's edges are its own highest filled and lowest empty levels of the same cell with nothing added. They can be tail states, and they and the film's own traps can lie on the miscoordinated atoms that a fast quench leaves. U is the level at which a charge gains an electron less that at which it loses one. It is given only at sites where every carrier is on or beside the defect, so its mean needn't be the difference of the mean levels. A carrier counts as spread if under about half of it lies in a sphere of 15 atoms' volume. So small a cell can't hold a shallow, hydrogen-like state. A state with no unpaired electron is spin-restricted. Each method has its own state of each charge, which is the lowest that it found, except that one with a spread carrier has to be 0.7 eV lower to count, and one with a carrier trapped elsewhere 0.5 eV. Charges that weren't tried can be lower, as the film itself can trap further carriers. A bond is any contact within 0.45 Å of the covalent radii's sum that no third atom bridges at over 80°. Formation energies have the Fermi level at the method's own valence edge, and exchange atoms with Cl₂ molecules. They leave out what the glass itself gained, where undoing the defect shows a gain. An atom's spin or share is that in its Voronoi cell.", "charges_tried": ["+1", "0", "−1"], "site": "4 of 6", "place_angstrom": [4.68, 1.5, 4.29], "the_host_cells_atoms_by_number_of_bonds_in_r2scan": {"O": {"1": 3, "2": 59, "3": 6}, "Te": {"3": 8, "4": 15, "5": 11}}, "structure_before_relaxing_made_from_the_r2scan_host": {"lattice_angstrom": [[12.537, -0.058, 0.458], [-0.056, 11.544, 0.26], [0.458, 0.265, 11.559]], "positions_angstrom": {"O1": [10.78, 6.25, 7.0], "O2": [3.38, 7.62, 10.24], "O3": [12.35, 3.47, 6.59], "O4": [8.45, 5.75, 5.36], "O5": [10.99, 3.39, 11.59], "O6": [0.16, 9.71, 6.45], "O7": [2.92, 10.2, 11.82], "O8": [7.01, 1.0, 10.24], "O9": [11.35, 1.76, 4.79], "O10": [3.28, 4.28, 3.96], "O11": [6.28, 2.68, 6.14], "O12": [9.64, 2.76, 2.69], "O13": [7.9, 2.53, 0.79], "O14": [8.27, 0.73, 6.98], "O15": [9.73, 3.59, 6.33], "O16": [2.31, -0.44, 7.22], "O17": [4.28, 2.74, 9.45], "O18": [11.48, 2.67, 8.94], "O19": [4.43, 6.4, 12.42], "O20": [1.34, 10.95, 2.54], "O21": [1.52, 6.46, 3.62], "O22": [1.85, 5.16, 6.07], "O23": [5.46, 1.57, 0.75], "O24": [4.84, 11.61, 3.21], "O25": [7.72, 4.66, 2.72], "O26": [6.37, 2.29, 3.36], "O27": [4.58, 11.33, 9.63], "O28": [5.67, 8.5, 7.51], "O29": [2.14, 4.3, 10.76], "O30": [10.29, 7.3, 3.62], "O31": [10.35, 7.36, 0.86], "O32": [10.05, 8.6, 7.93], "O33": [11.82, 0.86, 2.49], "O34": [3.6, 8.21, 2.86], "O35": [6.98, 10.05, 10.44], "O36": [2.9, 8.18, 7.57], "O37": [4.67, 8.63, 0.32], "O38": [9.63, 0.25, 1.19], "O39": [6.56, 9.25, 3.88], "O40": [3.01, 2.3, 0.75], "O41": [5.58, 5.67, 7.06], "O42": [5.93, 11.35, 5.8], "O43": [8.91, 8.07, 10.22], "O44": [6.93, 10.94, 1.59], "O45": [7.34, 8.33, 0.96], "O46": [5.19, 3.94, 1.49], "O47": [10.16, 10.73, 6.66], "O48": [1.02, 9.2, 9.26], "O49": [8.82, 2.9, 9.76], "O50": [11.47, 10.47, 4.43], "O51": [7.74, 7.01, 8.02], "O52": [1.34, 2.24, 2.89], "O53": [12.22, 9.39, 1.2], "O54": [3.96, 9.32, 5.34], "O55": [3.1, 5.12, 8.42], "O56": [9.08, 9.53, 2.62], "O57": [1.91, 1.06, 9.57], "O58": [4.04, 6.66, 5.15], "O59": [2.25, 2.69, 7.28], "O60": [9.95, 11.22, 9.35], "O61": [6.67, 5.86, 0.29], "O62": [8.89, 8.91, 5.25], "O63": [5.78, 4.79, 4.5], "O64": [1.53, 4.6, 1.81], "O65": [11.48, 7.15, 9.66], "O66": [12.71, 0.88, 6.87], "O67": [0.73, 7.44, 10.99], "O68": [10.93, 4.95, 2.21], "Te69": [3.86, 4.52, 10.01], "Te70": [11.04, 2.03, 6.73], "Te71": [0.45, 0.61, 3.63], "Te72": [7.11, 2.78, 10.92], "Te73": [6.55, 11.16, 3.78], "Te74": [8.9, 10.4, 8.1], "Te75": [4.1, 9.6, 7.18], "Te76": [10.44, 2.04, 10.33], "Te77": [5.58, 5.74, 1.83], "Te78": [5.58, 11.17, 11.2], "Te79": [6.41, 1.03, 6.96], "Te80": [9.97, 0.86, 2.95], "Te81": [11.49, 6.75, 2.25], "Te82": [1.1, 4.16, 7.5], "Te83": [0.91, 10.87, 0.69], "Te84": [8.3, 8.12, 3.68], "Te85": [2.99, 7.88, 0.73], "Te86": [4.61, 2.18, 2.3], "Te87": [9.21, 4.03, 1.27], "Te88": [3.28, 1.3, 8.41], "Te89": [4.22, 4.83, 5.76], "Te90": [11.85, 8.58, 10.97], "Te91": [7.32, 3.64, 4.33], "Te92": [8.41, 10.08, 0.89], "Te93": [2.71, 7.94, 4.46], "Te94": [1.26, 2.94, 0.89], "Te95": [0.41, 11.0, 7.84], "Te96": [10.24, 5.22, 5.53], "Te97": [9.75, 6.88, 8.78], "Te98": [1.85, 7.46, 9.15], "Te99": [1.41, 4.57, 3.79], "Te100": [6.65, 7.13, 6.54], "Te101": [11.05, 9.24, 5.81], "Te102": [7.05, 8.03, 10.84], "Cl103": [4.68, 1.5, 4.29]}}, "gap_in_hse06_ev": 3.91, "gap_in_r2scan_ev": 3.1, "levels": [{"charges": "+1/0", "above_valence_edge_in_hse06_ev": 1.88, "below_conduction_edge_in_hse06_ev": 2.03, "above_valence_edge_in_r2scan_ev": 1.29}, {"charges": "0/−1", "above_valence_edge_in_hse06_ev": 0.44, "below_conduction_edge_in_hse06_ev": 3.47, "above_valence_edge_in_r2scan_ev": 0.15}, {"charges": "+1/−1", "above_valence_edge_in_hse06_ev": 1.16, "below_conduction_edge_in_hse06_ev": 2.75, "above_valence_edge_in_r2scan_ev": 0.72}], "vertical_levels": [{"from_charge": "+1", "to_charge": "0", "above_valence_edge_in_hse06_ev": 3.15, "below_conduction_edge_in_hse06_ev": 0.76}, {"from_charge": "0", "to_charge": "+1", "above_valence_edge_in_hse06_ev": 0.18, "below_conduction_edge_in_hse06_ev": 3.72}, {"from_charge": "0", "to_charge": "−1", "above_valence_edge_in_hse06_ev": 2.27, "below_conduction_edge_in_hse06_ev": 1.64}], "u_by_charge_in_hse06_ev": {"0": -1.44}, "states_in_hse06": [{"charge": "+1", "unpaired_electrons": 0, "carriers": "on or beside the defect", "lowest_of_the_charges_tried_at_fermi_levels": "below 1.16 eV", "formation_energy_in_hse06_ev": -0.98, "formation_energy_in_r2scan_ev": -0.85, "correction_included_in_hse06_ev": 0.16, "bonds_of_the_added_Cl": "Te at 2.52 Å", "trapped_pairs": [{"what": "two holes, on a Te that five or six short bonds show to be hexavalent", "mainly_on": [{"atom": "Te88", "from_the_added_atom_angstrom": 2.5, "bonds": "O at 1.81, O at 1.86, O at 1.96, O at 1.98, O at 1.98, Cl at 2.52 Å"}]}], "other_minima": [{"uncorrected_energy_over_this_in_hse06_ev": 0.17, "unpaired_electrons": 0}], "unpaired_electrons_tried_in_either_method": [0, 2], "starts": {"HSE06": 2, "r²SCAN": 28}, "largest_force_ev_per_angstrom": 0.037, "relaxed_positions_of_atoms_that_moved_over_0.15_angstrom": {"O1": [10.87, 6.11, 7.14], "O4": [8.57, 5.9, 5.43], "O6": [0.27, 9.76, 6.53], "O7": [2.78, 10.03, 11.74], "O8": [7.03, 1.16, 10.18], "O11": [6.69, 2.69, 6.22], "O14": [8.37, 0.64, 7.16], "O15": [9.84, 3.59, 6.12], "O16": [2.14, -0.24, 7.92], "O17": [4.22, 2.76, 9.31], "O18": [11.37, 2.82, 8.89], "O19": [4.38, 6.25, 12.31], "O21": [1.41, 6.31, 3.82], "O22": [2.02, 4.75, 6.08], "O27": [4.45, 11.67, 9.42], "O30": [10.37, 7.48, 3.61], "O31": [10.35, 7.12, 0.89], "O34": [3.59, 7.94, 2.87], "O35": [6.95, 10.11, 10.3], "O36": [2.81, 8.32, 7.58], "O40": [3.18, 2.6, 0.74], "O42": [6.16, 11.35, 5.85], "O44": [6.93, 10.98, 1.15], "O46": [5.36, 3.93, 1.52], "O47": [10.3, 10.69, 6.83], "O48": [0.83, 9.18, 9.27], "O49": [8.74, 3.15, 9.76], "O52": [1.47, 2.09, 2.78], "O53": [12.14, 9.04, 1.37], "O56": [8.99, 9.63, 2.56], "O57": [2.1, 1.16, 10.38], "O59": [1.72, 2.52, 8.12], "O60": [9.88, 11.03, 9.5], "O62": [9.04, 9.09, 5.22], "O65": [11.4, 7.0, 9.72], "O68": [10.82, 4.95, 2.42], "Te72": [7.12, 2.94, 10.93], "Te73": [6.57, 11.23, 3.95], "Te76": [10.35, 2.22, 10.29], "Te78": [5.9, 11.33, 11.32], "Te79": [6.55, 1.08, 7.05], "Te83": [0.73, 10.6, 0.67], "Te88": [3.05, 1.25, 8.85], "Te90": [11.75, 8.41, 11.02], "Te92": [8.5, 10.02, 0.74], "Te95": [0.2, 11.03, 7.92], "Te99": [1.47, 4.43, 3.83], "Cl103": [3.77, 1.52, 6.45]}}, {"charge": "0", "unpaired_electrons": 1, "carriers": "on or beside the defect", "formation_energy_in_hse06_ev": 0.9, "formation_energy_in_r2scan_ev": 0.44, "bonds_of_the_added_Cl": "Te at 2.56 Å", "atoms_with_most_spin": [{"atom": "Cl103", "spin": 0.31}, {"atom": "Te71", "spin": 0.21, "from_the_added_atom_angstrom": 2.6, "bonds": "O at 1.94, O at 1.99, O at 2.02, O at 2.10, O at 2.12, Cl at 2.56 Å"}, {"atom": "O9", "spin": 0.15, "from_the_added_atom_angstrom": 4.1, "bonds": "Te at 1.98, Te at 2.10 Å"}, {"atom": "O50", "spin": 0.14, "from_the_added_atom_angstrom": 4.0, "bonds": "Te at 1.91, Te at 2.12 Å"}], "other_minima": [{"uncorrected_energy_over_this_in_hse06_ev": -0.43, "unpaired_electrons": 1, "carriers": "some trapped elsewhere in the film"}, {"uncorrected_energy_over_this_in_hse06_ev": 0.05, "unpaired_electrons": 1}], "unpaired_electrons_tried_in_either_method": [1], "starts": {"HSE06": 3, "r²SCAN": 27}, "largest_force_ev_per_angstrom": 0.037, "relaxed_positions_of_atoms_that_moved_over_0.15_angstrom": {"O6": [0.1, 9.72, 6.71], "O16": [2.2, -0.3, 7.64], "O17": [4.38, 2.88, 9.42], "O19": [4.56, 6.45, 12.34], "O27": [4.64, 11.17, 9.59], "O29": [2.33, 4.38, 10.81], "O36": [2.84, 8.35, 7.57], "O50": [11.65, 10.5, 4.6], "O54": [4.07, 9.18, 5.29], "O57": [2.06, 1.24, 9.93], "O59": [2.12, 2.65, 7.48], "Te69": [3.95, 4.64, 9.89], "Te88": [3.21, 1.32, 8.55], "Te95": [0.29, 11.08, 8.02], "Te101": [11.07, 9.28, 5.96], "Cl103": [2.71, 0.62, 4.79]}}, {"charge": "−1", "unpaired_electrons": 0, "lowest_of_the_charges_tried_at_fermi_levels": "above 1.16 eV", "formation_energy_in_hse06_ev": 1.34, "formation_energy_in_r2scan_ev": 0.6, "correction_included_in_hse06_ev": -0.06, "bonds_of_the_added_Cl": "none", "other_minima": [{"uncorrected_energy_over_this_in_hse06_ev": 0.06, "unpaired_electrons": 0}], "unpaired_electrons_tried_in_either_method": [0], "starts": {"HSE06": 2, "r²SCAN": 19}, "largest_force_ev_per_angstrom": 0.038, "relaxed_positions_of_atoms_that_moved_over_0.15_angstrom": {"O1": [10.73, 6.3, 6.84], "O2": [3.39, 7.77, 10.3], "O4": [8.46, 5.57, 5.22], "O6": [0.01, 9.63, 6.36], "O7": [3.12, 10.27, 11.93], "O10": [3.38, 4.45, 3.9], "O11": [6.63, 2.79, 6.18], "O14": [8.07, 0.71, 7.27], "O16": [2.27, -0.69, 7.06], "O17": [4.06, 2.47, 9.7], "O20": [1.27, 10.8, 2.56], "O21": [1.35, 6.36, 4.0], "O22": [2.07, 4.79, 6.17], "O24": [4.97, 11.67, 3.13], "O29": [1.74, 4.52, 10.81], "O31": [10.42, 7.58, 0.87], "O34": [3.56, 8.0, 2.95], "O37": [4.76, 8.53, 0.45], "O40": [2.75, 2.74, 0.51], "O42": [6.29, 11.35, 5.62], "O47": [9.97, 10.75, 6.59], "O48": [0.98, 9.08, 9.12], "O49": [8.7, 3.04, 9.78], "O52": [1.43, 2.13, 2.72], "O53": [12.35, 9.75, 0.79], "O55": [3.0, 4.71, 8.56], "O57": [1.95, 0.41, 9.67], "O58": [4.02, 6.61, 5.3], "O59": [1.75, 2.41, 8.0], "O62": [8.74, 8.82, 5.22], "O64": [1.32, 4.68, 2.0], "O66": [12.72, 0.76, 6.75], "O68": [10.93, 5.02, 2.01], "Te69": [3.57, 4.23, 10.35], "Te73": [6.69, 11.19, 3.66], "Te76": [10.26, 2.04, 10.28], "Te79": [6.27, 1.1, 6.76], "Te82": [1.16, 4.14, 7.71], "Te83": [1.15, 11.06, 0.63], "Te86": [4.72, 2.14, 2.42], "Te88": [3.23, 1.12, 8.57], "Te91": [7.47, 3.76, 4.31], "Te94": [0.97, 3.13, 0.98], "Te95": [0.39, 10.91, 7.71], "Te99": [1.49, 4.49, 3.99], "Te101": [10.89, 9.27, 5.77], "Cl103": [3.78, 1.68, 5.38]}}]}